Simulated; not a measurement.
{"formula": "AgP2", "space_group": "P2_1/c", "property": "Seebeck coefficient against doping and temperature", "of": {"carriers": "holes"}, "method": {"name": "Boltzmann equation at a constant relaxation time, on r²SCAN's bands with spin–orbit coupling", "program": "The DFT code and BoltzTraP2 26.3.1", "known_error": "In our tests on 18 doped crystals with gaps under 1 eV in r²SCAN, it missed 76 measured coefficients by 24 μV/K in the median, and nine in ten by under 100."}, "notes": ["BoltzTraP2 interpolated the bands from 475 k-points that symmetry leaves distinct, and misses further points near the edges by about 4 meV.", "Each mass is that of one parabolic band with as many holes and the same conductivity or Seebeck coefficient. Those are of the holes alone, and count the undoped crystal's own among them.", "The values without an axis are for grains of all orientations side by side. In so low a symmetry the axes are the conductivity's principal ones, which are found anew at each doping and temperature.", "While one sign of carrier conducts, the coefficient depends on how the relaxation time changes with energy, and not on its length. The second set of values has scattering in proportion to the density of states, which in doped crystals missed measurements by more, nearly always falling short, and sometimes had the wrong sign.", "Doping only moves the Fermi level in the static crystal's bands, which is crude at 10²¹ per cm³. Phonon drag and polarons are left out, and whether the crystal can be so doped or so heated isn't calculated."], "caution": "Some of these results are doubtful; see the notes after them.", "structure": {"cell": {"a": 6.212, "b": 5.083, "c": 7.842, "beta": 113.36}, "sites": [["Ag", "4e", 0.142, 0.0494, 0.4016], ["P", "4e", 0.276, 0.7298, 0.6998], ["P", "4e", 0.4114, 0.0942, 0.0843]], "relaxed_in": "r²SCAN", "starting_structure": "a measured one from the Crystallography Open Database"}, "values": {"net_doping_per_cm3": [1e+18, 1e+19, 1e+20, 1e+21], "seebeck_coefficient_microvolt_per_K": {"300 K": [395, 205, 80, 46], "600 K": [513, 321, 168, 84], "900 K": [418, 410, 239, 113]}, "seebeck_coefficient_with_scattering_by_density_of_states_microvolt_per_K": {"300 K": [346, 159, 9, 5], "600 K": [429, 234, 60, 9], "900 K": [406, 295, 114, 18]}, "seebeck_coefficient_by_axis_microvolt_per_K": {"best conducting": {"300 K": [390, 200, 74, 43], "600 K": [504, 311, 160, 75], "900 K": [446, 399, 228, 103]}, "second": {"300 K": [394, 204, 80, 43], "600 K": [509, 316, 162, 82], "900 K": [419, 402, 230, 113]}, "third": {"300 K": [428, 236, 107, 60], "600 K": [569, 376, 214, 102], "900 K": [339, 467, 289, 134]}}, "conductivity_over_relaxation_time_1e18_per_ohm_m_s": {"300 K": [0.077, 0.76, 6.3, 44], "600 K": [0.067, 0.65, 5.8, 41], "900 K": [0.078, 0.55, 5.0, 38]}, "conductivity_over_relaxation_time_by_axis_1e18_per_ohm_m_s": {"best conducting": {"300 K": [0.12, 1.1, 8.7, 56], "600 K": [0.094, 0.92, 7.7, 51], "900 K": [0.1, 0.74, 6.6, 45]}, "second": {"300 K": [0.098, 0.96, 8.0, 49], "600 K": [0.083, 0.82, 7.1, 46], "900 K": [0.094, 0.66, 6.0, 43]}, "third": {"300 K": [0.018, 0.19, 2.4, 27], "600 K": [0.022, 0.22, 2.4, 26], "900 K": [0.038, 0.24, 2.5, 25]}}, "undoped_seebeck_coefficient_microvolt_per_K": {"600 K": 86, "900 K": 73}, "undoped_seebeck_coefficient_with_scattering_by_density_of_states_microvolt_per_K": {"600 K": 360, "900 K": 264}, "undoped_seebeck_coefficient_by_axis_microvolt_per_K": {"best conducting": {"600 K": 225, "900 K": 160}, "second": {"600 K": 134, "900 K": 86}, "third": {"600 K": -322, "900 K": -124}}, "undoped_conductivity_over_relaxation_time_1e18_per_ohm_m_s": {"600 K": 0.0019, "900 K": 0.052}, "undoped_conductivity_over_relaxation_time_by_axis_1e18_per_ohm_m_s": {"best conducting": {"600 K": 0.0023, "900 K": 0.063}, "second": {"600 K": 0.0022, "900 K": 0.062}, "third": {"600 K": 0.0011, "900 K": 0.032}}, "undoped_carriers_of_each_sign_per_cm3": {"600 K": 1.6e+16, "900 K": 5.5e+17}, "fermi_level_below_the_valence_band_top_eV": {"300 K": [-0.06, 0.01, 0.14, 0.37], "600 K": [-0.17, -0.05, 0.11, 0.35], "900 K": [-0.31, -0.15, 0.05, 0.32]}, "conductivity_mass_in_electron_masses": {"300 K": [0.36, 0.37, 0.44, 0.64], "600 K": [0.42, 0.43, 0.49, 0.69], "900 K": [0.51, 0.52, 0.56, 0.75]}, "seebeck_mass_in_electron_masses": {"300 K": [0.46, 0.46, 0.6, 1.6], "600 K": [0.58, 0.6, 0.78, 1.5], "900 K": [0.82, 0.83, 0.96, 1.4]}, "highest_power_factor_over_relaxation_time_1e10_W_per_m_K2_s": {"300 K": 9.4, "600 K": 29, "900 K": 49}, "doping_at_that_power_factor_per_cm3": {"300 K": 9e+20, "600 K": 8e+20, "900 K": 8e+20}, "seebeck_coefficient_at_that_power_factor_microvolt_per_K": {"300 K": 49, "600 K": 93, "900 K": 125}, "with_a_coefficient_of_at_least_100_microvolt_per_K": {"highest_power_factor_over_relaxation_time_1e10_W_per_m_K2_s": {"300 K": 3.5, "600 K": 29}, "doping_at_that_power_factor_per_cm3": {"300 K": 3e+19, "600 K": 6e+20}, "seebeck_coefficient_at_that_power_factor_microvolt_per_K": {"300 K": 134, "600 K": 101}}, "gap_of_these_bands_eV": 0.81}, "ground_state": {"method": "r²SCAN", "program": "dft", "energy_above_hull_meV_per_atom": 0, "magnetic_order": "none"}, "notes_on_the_results": {"notes": ["The undoped crystal's own electrons and holes change the coefficient by 10 μV/K or more up to 10¹⁸ per cm³ at 900 K, and the second set's often at heavier doping and lower temperature too. Those values hang on the gap, and on giving electrons and holes the same relaxation time. r²SCAN usually makes a gap too narrow. HSE06 gives these bands a gap of 1.23 eV.", "The bands have a gap of 0.81 eV, against a gap of 0.81 eV without spin–orbit coupling.", "Within 0.3 eV of their top, the valence bands have maxima at the zone-boundary point k = (0.5, 0, 0) (one valley) and at a point near k = (0, 0.33, 0) (2 valleys, 0.17 eV lower). Here k is in the reciprocal axes of the conventional cell. Valleys with a barrier of under 15 meV between them count as one.", "The undoped values hang on the gap, and the coefficient above all on the assumption that electrons and holes have the same relaxation time. At 600 K they hold only for a perfect crystal, since a real one's defects can outnumber so few carriers. At 300 K the gap is too wide for the sums to give them.", "The highest power factor is sought among the dopings of 10¹⁷ to 10²¹ per cm³ that give the coefficient the carriers' own sign, and leave the Fermi level within 0.5 eV of the gap. At 300 and 600 K its coefficient is under 100 μV/K in size, so the carriers' own conduction of heat would leave a poor thermoelectric.", "The remaining notes are on the crystal's structure and ground state.", "At its size, the gap in r²SCAN is typically 20 to 40% too narrow, by our tests, and can be under half the real one."]}, "run_times": {"this_property": ["r²SCAN+SOC single point with band energies, 3 runs (12 atoms, 72 k-points): from 18 s (bands at 63 k-points) to 54 s (bands at 285 k-points) on 16 vCPUs (AMD EPYC), summing to 1.8 min.", "BoltzTraP2, band interpolation and Boltzmann transport (12 atoms, 8 bands, 475 irreducible k-points): 5 s on 4 vCPUs (Intel Xeon).", "BoltzTraP2, band interpolation and search for valleys (12 atoms, 8 bands, 475 irreducible k-points): 3 s on 4 vCPUs (Intel Xeon).", "Together these used 29 vCPU-minutes."]}}